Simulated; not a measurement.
{"formula": "PdSiSe", "space_group": "Pca2_1", "property": "refractive index and optical absorption", "method": {"name": "r²SCAN by independent particles, moved to HSE06's gap, without excitons, local fields, phonons or spin–orbit coupling", "program": "dft", "known_error": "In our tests on 54 crystals with direct gaps over 1.2 eV, it missed the refractive index measured below the gap by 3% on average, while Abbe numbers were about a quarter too high, and absorption near the edge was often only half the measured."}, "notes": ["The onsets share the error of HSE06's gap. In our tests on nine compounds of Pd, Pt or Ir without moments, none an oxide, fluoride or chloride, HSE06 missed the measured gap by 0.3 eV on average, either way.", "Coordinates of k are in the reciprocal axes of the conventional cell."], "caution": "The crystal's structure or ground state is in some doubt; see the notes after the results.", "structure": {"cell": {"a": 5.959, "b": 6.101, "c": 5.897}, "sites": [["Pd", "4a", 0.0182, 0.2305, 0], ["Si", "4a", 0.109, 0.1248, 0.3851], ["Se", "4a", 0.1157, 0.6405, 0.1052]], "relaxed_in": "r²SCAN", "starting_structure": "a calculated one from the Alexandria database"}, "values": {"refractive_index_at_long_wavelengths": 4.57, "electronic_permittivity": 20.9, "refractive_index_at_589_nm": 5.17, "refractive_index_at_589_nm_by_polarisation": {"along a": 4.9, "along b": 5.63, "along c": 4.97}, "birefringence_at_long_wavelengths": 0.093, "birefringence_at_589_nm": 0.736, "abbe_number": null, "onset_of_direct_absorption_at_1_per_μm_eV": 0.9, "onset_above_band_gap_eV": 0.51, "onset_of_direct_absorption_at_10_per_μm_eV": 1.22, "direct_absorption_at_589_nm_per_μm": 49, "efficiency_of_an_ideal_solar_cell_0.5_μm_thick_by_direct_absorption_percent": 7.0}, "ground_state": {"method": "r²SCAN", "program": "dft", "energy_above_hull_meV_per_atom": 137, "magnetic_order": "none"}, "notes_on_the_results": {"notes": ["Every transition is moved up by 0.19 eV, which makes the least direct gap 0.88 eV, as in HSE06. The band gap in HSE06 is 0.40 eV, and without phonons nothing is absorbed between the two.", "The transition across r²SCAN's least direct gap, at a point near k = (0.38, 0.5, 0.36), is allowed: its Kane energy 2|p|²/m is 1.66 eV, as a mean over polarisations (1.2 along a, 0.00 along b and 3.8 along c).", "Some polarisation reaches 1 per μm at 0.88 eV, and at 1.01 eV all of them do, a spread of 0.13 eV. By axis, it is first reached at 0.91 eV along a, 1.01 eV along b and 0.88 eV along c.", "Up to 8 eV, the mean ε₂, smoothed by 0.1 eV, has a peak of 28 at 2.4 eV.", "Light of 589 nm lies above the direct gap, so the index there is the real part of a complex one, which we haven't tested and which can change fast with the wavelength. The mean index doesn't rise from 656 nm to 486, where it is 5.38 and 4.22, so it has no Abbe number.", "Sunlight (AM1.5G) offers 67.0 mA/cm² above the band gap of 0.40 eV, of which a film 500 nm thick on a mirror, with no reflection at its front, absorbs 51.4 by direct transitions. With only the radiative loss of a perfect absorber with that gap, a film's efficiency would be 7.0%.", "The remaining notes are on the crystal's structure and ground state.", "In r²SCAN, a gap as narrow as this crystal's is often half the real one, or less."]}, "run_times": {"this_property": ["HSE06 single point with band energies, 4 runs (12 atoms, 5×5×5 k-mesh): from 55 s to 62 s (both of those: bands at 18 k-points) on 16 vCPUs (AMD EPYC), summing to 3.9 min.", "HSE06 single point (12 atoms, 5×5×5 k-mesh): 32 s on 16 vCPUs (AMD EPYC).", "r²SCAN single point with independent-particle optics (12 atoms, 150 k-points, 75-point k-mesh for the optics, 139 bands, k·p interpolation between the k-points): 86 s on 4 vCPUs (AMD EPYC).", "r²SCAN single point with independent-particle optics (12 atoms, 150 k-points, 1 k-point for the optics, 37 empty bands): 30 s on 4 vCPUs (AMD EPYC).", "Together these used 78 vCPU-minutes."]}}